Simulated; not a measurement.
{"film": "Ru", "face": "Ru(0001)", "precursor": "RuCp2", "co_reactants": ["O2", "CH3OH"], "abbreviations": {"CpH": "cyclopentadiene, C5H6", "Cp": "cyclopentadienyl, C5H5"}, "about": "A calculated cycle of thermal atomic layer deposition (ALD), in growth on one face of the film itself, so it says nothing of nucleation on another material. Its values are calculated, and use a measurement only where they say so. The precursor and the process may never have been tried, and volatility wasn't calculated. * marks an adsorbed species, (g) a gas and (s) a solid. Formulas show which atoms are joined, and no multiple bonds.", "caveat": "In rev-vdW-DF2's tests of this slab with Cl, CO and an adatom, a finer k-mesh than the energies' moved an energy of adsorption by up to 0.01 eV (0.5%), a wider cell (where the site was the same) by 0.01 eV (0.6%), and more held layers by 0.07 eV (3.3%), where the percentages are of those energies' mean size.", "series": ["Thermal ALD on Ru(0001) with O2 and then CH3OH, in which the metal's precursor changes", "Thermal ALD on Ru(0001) from RuCp2, in which the co-reactant changes", "Thermal ALD from RuCp2 and O2 and then CH3OH, in which the film or its face changes"], "conditions": "RuCp2 at 10 Pa for 2 s, then O2 at 100 Pa for 10 s, then CH3OH at 100 Pa for 10 s, each followed by 5 s in vacuum.", "method": {"slab": "The slab was cut from the crystal at rev-vdW-DF2's lattice (a = 2.711, c = 4.276 Å), and is 6.4 Å thick, with its lowest 50% of atoms held.", "dft": "Plane-wave PAW DFT in our DFT code. Each adsorbed fragment and each step was calculated alone on a slab about 11 to 14 Å wide. Learned potentials proposed poses and paths, and rev-vdW-DF2 gave the structures and the adsorbates' harmonic vibrations. r²SCAN+rVV10, optB88-vdW and RPBE are single points on those. optB88-vdW is close kin to rev-vdW-DF2, so their agreement shows little. RPBE has no dispersion, and can leave a molecule unbound on those structures, which acts as a false barrier to its landing, so its kinetics means little for bulky precursors.", "network": "The steps were listed by rule: the loss of each ligand, the scissions of small fragments, chosen transfers of H and of ligands, and the ways to volatile products. A step outside that list may be faster. A metal complex or silane that any of our cycles doses is taken only in the pose in which it lands, even where a step makes it on the face. Some have a form that is lower by 0.2 to about 2 eV, so such a step can be far too slow. A larger ligand breaks down only by the one or two routes that a rough search with the learned potential PET-MAD found easiest, and takes H in one order. That choice matters: for one Ru precursor, adding other cycles' carbon fragments cut the growth 7 to 600 times, and the precursor's own deposition thousands of times.", "rates": "Harmonic transition-state theory, on the adsorbates' own modes less a saddle's lowest, with those under 50 cm⁻¹ raised to that, and ideal gases with their full entropy. There's no tunnelling, and equivalent paths count once. Diffusion and a molecule's landing in its adsorbed state are assumed to have no barrier. An atom joins or leaves a solid, with no barrier, as a bare adatom. On a flat face a lone one usually lies well above the solid, so the last ligand may leave more easily at a real step or island. A metal atom can also do so with one of the face's O, as at a kink, and in a further run with one halogen. Either can give etching, which may or may not be real. Where DFT's layers of a compound film's own elements, or of Al or Zn, gather into islands, atoms also pass straight between those and the solids, which can speed etching as well as growth, though a step's values are a lone adatom's. Other atoms first have to leave theirs.", "simulation": "Our own mean-field rate equations, with 15 sites a nm² and nothing fitted to measurements, ran from the clean face for up to 100 cycles. Residues can go on building up for thousands, so even a growth that isn't marked as still changing may later fall, or stop. By-products never return, one with a metal, Si or B but no C or H leaves no faster than its vapour pressure in that functional allows (where it isn't also a reactant, and the calculated solids and 100 Pa of O2 can make it up; RPBE's is often many powers of ten above the others', and can give false etching), and the face keeps its structure. In a cycle, residues stay on top and block the face, and a solid that their chemical potentials favour is only noted. The precursor was also run by itself, on the steps that all its cycles on this face share, and once more with its metal's carbides, nitrides, oxides and phosphides free to grow and one atomic layer of the film within reach. Any carbon of its own can also become graphite, with no barrier, in a third such run, and in no other. In those three its own O, and its N except on a nitride, are crowded as its other fragments are. No other solid has a surface of its own, so the model can miss the growth of an oxide that ends a real window. The cycles ended sooner only where they repeated exactly, or were very slow to integrate. Any others are marked as still changing if their deposit varied by over 5% plus 0.005 atoms a nm² in the last 30, unless they swing. A swing's mean can depend on the time steps. Bare foreign adatoms that are under 1e-20 a site name no solid, unless the face also holds islands of them, or bare carbon chains.", "crowding": "A fragment's binding weakens as in DFT's layers of it, or of one with the same two or more atoms other than H, and steeply beyond the densest, which a small cell can make too sharp for a large ligand. Any other, and NH3, is raised by the layer's spreading pressure times its van der Waals footprint, and if it's volatile by at most its binding. Any attraction in DFT's layers is left out, unless single atoms gather into islands. A gas with a calculated vapour pressure counts as volatile above 1e-4 Pa, a sharp switch that can itself start or stop the growth. Only this cycle's own layers lend their curves, so another cycle on this face may crowd the same fragment differently. A molecule that may lie on top of the layer takes almost no room, so one that evaporates slowly can pile up past a layer. A metal complex's saddle is raised as its reactants are, and any other by the mean of its two sides. There are no hydrogen bonds between unlike species, so NH3 and H2O are hindered too much. In 5678 of our rev-vdW-DF2 calculations of a fragment or a saddle in a layer of another, made after this rule was chosen, the mean rise was 0.52 eV, and 0.80 eV by this rule, whose mean error was 0.50 eV (77% of the rises' mean size). 40% of those layers were of O, CO, Cl or F, and 75% on pure metals. A full layer can jam, since a step's products need their whole size in it, which can give a false lack of growth. Growth can be very sensitive to those sizes: making one residue 7% smaller cut one cycle's a hundredfold, and giving fragments that differ only in H their own sizes, in place of one, moved some onsets by over 200 K, in several functionals alike. The model also assumes that H crowds only H, that bare metal atoms crowd only each other, that a co-reactant's own O, N, halogen, Si, B, Al or Zn species crowd only each other (but for O beside a halide or oxide precursor), and that all the rest crowd each other. In DFT's layers those groups do crowd each other. The assumption stands in for a real layer's defects and for reactions on top of it, so the groups' amounts can add up to more than a real face holds. One further run has a single group. Where a layer was calculated in two cells, and its lone fragment binds more strongly in the wider one than in the narrower, that gain is left out, as is any smaller repulsion."}, "checks_against_measurements": ["This model missed our pass mark against published processes (70% of each outcome right, and temperatures within 50 K, better than guessing their median and 75% in order). So did an earlier version, whose cases guided its changes. It ran at its own doses, on flat faces, and is fitted to no case, but wasn't built blind to any. Growth counted, self-limited or not, at any temperature that the paper tried, unless one foreign solid stayed favoured. The figures are rev-vdW-DF2's. Its new cases are too few for a pass. Of 6 processes that grew the metal, it grew it in 3, but all of those are just old cases with one more dose. In 6 that grew an oxide or a nitride, it grew no metal, but nothing else either. For 7 precursors, its temperatures of decomposition were a mean 219 K from the published ones (42% of the absolute temperature; +162 K with its sign), or 120 K (23%; +40 K) if their carbon can become graphite, against 85 K for guessing their median. Many of the published ones are only upper bounds, and one is disputed. On the old cases, which are no test of the changes, it grew the metal in 19 of the 24 that did (RPBE in 4, and rev-vdW-DF2 in 2 if every adsorbate crowds every other), and wrongly in 3 of the 11 that didn't. It was off by 78 K (16%; +58 K) in 18 lowest reported temperatures of growth, against 47 K for guessing, and by 267 K (50%; +255 K) in 8 of decomposition, or 126 K (24%; +37 K) with graphite, against 86 K. Temperatures outside 50 to 650 °C count as those ends, and without graphite 9 of the 15 precursors didn't decompose below 650 °C. Most of the processes that grew the metal burn the ligands of Ru, Rh or Ir, and none confirms the model's growth from a chloride, or of a silicide or an aluminide.", "Against the tabulated enthalpies of 26 whole reactions of 12 precursors (halides, carbonyls and RuO₄), for each molecule of precursor, the mean absolute error was 1.57 eV (47% of the mean size) in rev-vdW-DF2, 1.59 (47%) in r²SCAN+rVV10, 1.94 (57%) in optB88-vdW and 1.76 (52%) in RPBE. Every one was too far uphill in every method, so the methods' spread doesn't show this error. VASP repeated three of them in all but RPBE, and was a further 0.05 to 0.36 eV uphill (2% to 13% of the error). In rev-vdW-DF2, 93 differences between them of over 0.3 eV (5.1 on average) were 15% off, and 95% had the right sign. So rev-vdW-DF2 missed our pass mark (0.5 eV and 15%). For 3 that burn two precursors' ligands, the mean absolute error was 5.53 eV (8.9% of the mean size) in rev-vdW-DF2, 4.46 (7.1%) in r²SCAN+rVV10, 5.67 (9.1%) in optB88-vdW and 4.88 (7.8%) in RPBE. So rev-vdW-DF2 missed our pass mark (the same).", "Against 15 barriers of small molecules on Ru, Rh, Ir and NiAl, derived from measurements (three are those of functionals that match molecular beams, one of them RPBE), the mean absolute error was 0.41 eV (46% of the mean size) in rev-vdW-DF2, 0.50 (55%) in r²SCAN+rVV10, 0.35 (39%) in optB88-vdW and 0.16 (18%) in RPBE. On average rev-vdW-DF2 put the 7 from the gas 0.56 eV (77%) too low, the 5 splittings on the surface 0.29 eV (31%) too low and the 3 recombinations 0.28 eV (22%) too high. In rev-vdW-DF2, 29 differences between them of over 0.2 eV (0.87 on average) were 58% off, and 86% had the right sign. So rev-vdW-DF2 missed our pass mark (0.2 eV and 25%, with differences under 50% off and 85% right in sign). RPBE met it. Trends between faces are barely tested. No measured case had a halogen, a precursor or a large ligand, or was on Mo or a silicide.", "Against 9 binding energies of H, O and small molecules on Ru, Rh and Ir, derived from measurements, the mean absolute error was 0.33 eV (29% of the mean size) in rev-vdW-DF2, 0.49 (43%) in r²SCAN+rVV10, 0.33 (29%) in optB88-vdW and 0.29 (25%) in RPBE. In rev-vdW-DF2, all of them were too strong. RPBE's error is mostly that of NH₃ and two alkanes, which it binds too weakly or not at all. In rev-vdW-DF2, 7 differences between them of over 0.2 eV (0.61 on average) were 25% off, and 100% had the right sign. So rev-vdW-DF2 missed our pass mark (0.2 eV and 25%, with differences under 50% off and 85% right in sign). Trends between faces are barely tested. No measured case had a halogen, a precursor or a large ligand, or was on Mo or a compound."], "this_network": {"fragments": 80, "steps": {"with a saddle": 137, "with no saddle on their lowest proposed path": 3, "with an estimated top": 3}, "layers": 12}, "how_steps_are_given": "Each functional's list is the reaction energy and the barrier (electronic, in eV), and log10 of the rate constant per second at 200, 300 and 400 °C. All are for the bare face, and count from reactants that lie apart, so crowding changes them. A rate is the constant times each reactant's coverage, and a landing's is for one site at its dose's pressure. The bonds and the prefactor are rev-vdW-DF2's, and the prefactor goes with the electronic barrier at 300 °C. The lists of fastest steps rank only scissions, chosen transfers and desorption, and not additions or most other reverse steps, which may be faster.", "cycle": {"simulation": "rev-vdW-DF2's at 325 °C", "outcome": "self-limited growth", "its last cycle's balance for each Ru atom, to two figures, without traces but with side reactions, which an endless supply of gas can make huge": "RuCp2(g) + 200 CH3OH(g) + 16 O2(g) → Ru(s) + 21 CO2(g) + 190 CO(g) + 400 H2(g) + 0.24 H2O(g)", "route": "One closed route along that cycle's net flows, for one unit of Ru. Others run beside it, so its net reaction needn't be the balance. On balance this route takes up no CH3OH.", "net": {"reaction": "RuCp2(g) + 10 O2(g) → Ru(s) + 10 CO2(g) + 5 H2(g)", "electronic energy, and free energy at 200, 300 and 400 °C with each gas at 1 bar, in eV": {"rev-vdW-DF2": [-40.62, -43.25, -43.69, -44.14], "r²SCAN+rVV10": [-39.77, -42.41, -42.84, -43.3], "optB88-vdW": [-40.94, -43.57, -44.01, -44.46], "RPBE": [-40.0, -42.63, -43.07, -43.52]}, "agreement": "The functionals agree on the sign at 300 °C, where they differ by up to 1.17 eV, or 3% of its mean size.", "by_other_methods": {"about": "Enthalpy at 298 K, partly from measurement. The gases and the solid's free atoms are in each method, in Gaussians, with rev-vdW-DF2's vibrations. The atoms condense by their elements' measured enthalpies of sublimation (CRC Handbook, 2000), and a compound forms from its elements in rev-vdW-DF2. It has no spin–orbit coupling, whose lowering of a heavy atom would put deposition further downhill. No rate or simulation uses it. Against the tabulated enthalpies of 12 reductions of gaseous halides and oxides by H₂, the mean absolute error was 0.46 eV (20% of the mean size) in ωB97M-V, 0.55 (23%) in ωB97M(2) and 0.35 (15%) in CCSD(T). So ωB97M-V missed our pass mark (0.5 eV and 15%). On the 26 reactions by which the slabs' methods were checked, the mean absolute error was 0.72 eV (21% of the mean size) in ωB97M-V, 0.85 (25%) in ωB97M(2) and 0.32 (9.4%) in CCSD(T). On the 3 that burn ligands, the mean absolute error was 1.68 eV (2.7% of the mean size) in ωB97M-V, 1.68 (2.7%) in ωB97M(2) and 0.32 (2.1%) in CCSD(T) (on the 1 that gave a value). No scored case had Rh or Ir.", "enthalpy_at_25_°C_eV": {"CCSD(T)": -42.75, "ωB97M-V": -42.28, "ωB97M(2)": -42.01}}}, "doses": [{"dose": "RuCp2", "sum": "RuCp2(g) → Ru(s) + 2 CCHCCHC* + 3 H2(g)", "steps": [{"step": "RuCp2(g) → RuCp2*", "rev-vdW-DF2": [-1.12, 0.0, 3.7, 3.7, 3.6], "r²SCAN+rVV10": [-1.43, 0.0, 3.7, 3.7, 3.6], "optB88-vdW": [-1.06, 0.0, 3.7, 3.7, 3.6], "RPBE": [0.53, 0.53, -5.1, -3.9, -3.1]}, {"step": "RuCp2* → Ru(cyclo[CCHCHCHCH])(Cp)* + H*", "rev-vdW-DF2": [-2.46, 0.27, 11.1, 11.3, 11.5], "r²SCAN+rVV10": [-2.57, 0.28, 10.9, 11.2, 11.4], "optB88-vdW": [-2.38, 0.31, 10.6, 11.0, 11.3], "RPBE": [-1.73, 0.23, 11.5, 11.7, 11.9], "bonds_at_the_saddle": "C–H 1.50 Å", "log10_prefactor": 13.7}, {"step": "Ru(cyclo[CCHCHCHCH])(Cp)* → Ru(Cp)* + cyclo[CCHCHCHCH]*", "rev-vdW-DF2": [0.47, 0.79, 4.9, 6.3, 7.4], "r²SCAN+rVV10": [0.43, 0.83, 4.5, 6.0, 7.1], "optB88-vdW": [0.45, 0.77, 5.1, 6.5, 7.5], "RPBE": [0.3, 0.75, 5.3, 6.7, 7.7], "bonds_at_the_saddle": "Ru–C 2.85 Å", "log10_prefactor": 13.3}, {"step": "Ru(Cp)* → Ru(cyclo[CCHCHCHCH])* + H*", "rev-vdW-DF2": [-0.18, 0.96, 3.2, 4.7, 5.8], "r²SCAN+rVV10": [-0.27, 0.98, 3.0, 4.5, 5.6], "optB88-vdW": [0.02, 1.08, 1.9, 3.7, 4.9], "RPBE": [0.57, 1.27, -0.1, 2.0, 3.5], "bonds_at_the_saddle": "C–H 1.51 Å", "log10_prefactor": 13.1}, {"step": "Ru(cyclo[CCHCHCHCH])* → Ru* + cyclo[CCHCHCHCH]*", "rev-vdW-DF2": [0.45, 0.8, 4.8, 6.3, 7.4], "r²SCAN+rVV10": [0.51, 0.89, 3.9, 5.5, 6.7], "optB88-vdW": [0.44, 0.77, 5.2, 6.6, 7.6], "RPBE": [0.42, 0.79, 5.0, 6.5, 7.5], "bonds_at_the_saddle": "Ru–C 2.68 Å", "log10_prefactor": 13.4}, {"step": "cyclo[CCHCHCHCH]* → CHCHCHCHC*", "times": "2", "rev-vdW-DF2": [-0.91, 0.58, 7.0, 8.0, 8.8], "r²SCAN+rVV10": [-1.05, 0.6, 6.8, 7.9, 8.6], "optB88-vdW": [-0.84, 0.62, 6.6, 7.7, 8.5], "RPBE": [-0.83, 0.61, 6.7, 7.8, 8.5], "bonds_at_the_saddle": "C–C 1.95 Å", "log10_prefactor": 13.2}, {"step": "CHCHCHCHC* → CCHCHCHC* + H*", "times": "2", "rev-vdW-DF2": [-0.42, 0.15, 12.3, 12.5, 12.6], "r²SCAN+rVV10": [-0.45, 0.15, 12.4, 12.5, 12.7], "optB88-vdW": [-0.41, 0.17, 12.2, 12.4, 12.5], "RPBE": [-0.42, 0.15, 12.4, 12.5, 12.7], "bonds_at_the_saddle": "C–H 1.54 Å", "log10_prefactor": 13.9}, {"step": "CCHCHCHC* → CCHCCHC* + H*", "times": "2", "rev-vdW-DF2": [0.57, 1.16, 2.6, 4.5, 5.8], "r²SCAN+rVV10": [0.56, 1.18, 2.4, 4.2, 5.6], "optB88-vdW": [0.7, 1.29, 1.2, 3.3, 4.8], "RPBE": [0.69, 1.28, 1.4, 3.4, 4.9], "bonds_at_the_saddle": "C–H 1.55 Å", "log10_prefactor": 14.6}, {"step": "2 H* → H2*, with no saddle by assumption", "times": "3", "note": "Many starts of H2* fell apart as they relaxed on the learned potential PET-MAD, so the simulation lets it split and rejoin with no saddle, beside any path that has one. DFT didn't test that.", "reaction_energy_eV": {"rev-vdW-DF2": 0.71, "r²SCAN+rVV10": 0.77, "optB88-vdW": 0.67, "RPBE": 0.66}}, {"step": "H2* → H2(g)", "times": "3", "rev-vdW-DF2": [0.52, 0.52, 9.1, 9.9, 10.5], "r²SCAN+rVV10": [0.69, 0.69, 7.3, 8.5, 9.3], "optB88-vdW": [0.44, 0.44, 9.9, 10.6, 11.1], "RPBE": [0.28, 0.28, 11.6, 12.0, 12.3], "log10_prefactor": 14.5}, {"step": "Ru* → Ru(s)", "reaction_energy_eV": {"rev-vdW-DF2": -1.34, "r²SCAN+rVV10": -1.37, "optB88-vdW": -1.26, "RPBE": -1.24}}]}, {"dose": "O2", "sum": "2 CCHCCHC* + 10 O2(g) → 10 CO2(g) + 2 H2(g)", "steps": [{"step": "CCHCCHC* → CCHC* + CHC*", "times": "2", "rev-vdW-DF2": [0.12, 1.18, 1.5, 3.7, 5.2], "r²SCAN+rVV10": [0.03, 1.19, 1.4, 3.6, 5.1], "optB88-vdW": [0.18, 1.19, 1.4, 3.5, 5.0], "RPBE": [0.13, 1.2, 1.3, 3.5, 5.0], "bonds_at_the_saddle": "C–C 2.12 Å", "log10_prefactor": 14.0}, {"step": "CCHC* → CHC* + C*", "times": "2", "rev-vdW-DF2": [-0.33, 0.91, 4.3, 5.9, 7.1], "r²SCAN+rVV10": [-0.47, 0.86, 4.7, 6.3, 7.4], "optB88-vdW": [-0.3, 0.95, 3.9, 5.6, 6.8], "RPBE": [-0.27, 0.96, 3.7, 5.5, 6.7], "bonds_at_the_saddle": "C–C 1.90 Å", "log10_prefactor": 13.9}, {"step": "O2(g) → O2*", "times": "10", "rev-vdW-DF2": [-1.0, 0.0, 5.2, 5.1, 5.1], "r²SCAN+rVV10": [-0.82, 0.0, 5.2, 5.1, 5.1], "optB88-vdW": [-1.02, 0.0, 5.2, 5.1, 5.1], "RPBE": [-0.36, 0.0, 5.2, 5.0, 4.7]}, {"step": "O2* → 2 O*, with no saddle by assumption", "times": "10", "note": "Many starts of O2* fell apart as they relaxed on the learned potential PET-MAD, so the simulation lets it split and rejoin with no saddle, beside any path that has one. DFT didn't test that.", "reaction_energy_eV": {"rev-vdW-DF2": -5.12, "r²SCAN+rVV10": -5.59, "optB88-vdW": -5.11, "RPBE": -4.73}}, {"step": "CHC* + O* → CHCO*", "times": "4", "rev-vdW-DF2": [0.84, 2.14, -9.6, -5.6, -2.8], "r²SCAN+rVV10": [0.98, 2.37, -12.0, -7.6, -4.5], "optB88-vdW": [0.85, 2.1, -9.2, -5.3, -2.5], "RPBE": [0.65, 2.05, -8.7, -4.9, -2.2], "bonds_at_the_saddle": "C–O 1.81 Å", "log10_prefactor": 13.2}, {"step": "CHCO* → CO* + CH*", "times": "4", "rev-vdW-DF2": [-0.89, 0.36, 10.0, 10.6, 11.1], "r²SCAN+rVV10": [-0.95, 0.43, 9.3, 10.1, 10.6], "optB88-vdW": [-0.99, 0.34, 10.2, 10.8, 11.3], "RPBE": [-1.11, 0.26, 11.1, 11.5, 11.9], "bonds_at_the_saddle": "C–C 1.74 Å", "log10_prefactor": 13.8}, {"step": "CH* → C* + H*", "times": "4", "rev-vdW-DF2": [0.05, 0.84, 5.2, 6.6, 7.6], "r²SCAN+rVV10": [-0.04, 0.82, 5.4, 6.8, 7.8], "optB88-vdW": [0.11, 0.9, 4.6, 6.1, 7.2], "RPBE": [0.12, 0.9, 4.7, 6.2, 7.2], "bonds_at_the_saddle": "C–H 1.62 Å", "log10_prefactor": 14.1}, {"step": "C* + O* → CO*", "times": "6", "rev-vdW-DF2": [0.25, 2.28, -10.4, -6.1, -3.2], "r²SCAN+rVV10": [0.44, 2.51, -12.7, -8.1, -4.8], "optB88-vdW": [0.18, 2.3, -10.6, -6.3, -3.3], "RPBE": [-0.21, 2.21, -9.6, -5.5, -2.6], "bonds_at_the_saddle": "C–O 1.77 Å", "log10_prefactor": 13.9}, {"step": "CO* + O* → CO2*", "times": "10", "rev-vdW-DF2": [1.39, 1.67, -4.9, -1.8, 0.4], "r²SCAN+rVV10": [1.45, 1.85, -6.7, -3.3, -0.9], "optB88-vdW": [1.46, 1.68, -5.0, -1.9, 0.3], "RPBE": [1.5, 1.68, -4.9, -1.8, 0.3], "bonds_at_the_saddle": "O–C 1.69 Å", "log10_prefactor": 12.9}, {"step": "CO2* → CO2(g)", "times": "10", "rev-vdW-DF2": [0.5, 0.5, 10.9, 11.8, 12.4], "r²SCAN+rVV10": [0.74, 0.74, 8.3, 9.7, 10.6], "optB88-vdW": [0.45, 0.45, 11.4, 12.2, 12.8], "RPBE": [-0.37, 0.0, 13.0, 13.1, 13.1], "log10_prefactor": 16.2}, {"step": "2 H* → H2*, with no saddle by assumption", "times": "2", "values": "as above"}, {"step": "H2* → H2(g)", "times": "2", "values": "as above"}]}]}, "competing_reactions": {"fastest_steps_of_each_reactant_and_ligand": {"RuCp2*": [{"step": "RuCp2* → Ru(cyclo[CCHCHCHCH])(Cp)* + H*", "values": "as above"}, {"step": "RuCp2* → RuCp2(g)", "rev-vdW-DF2": [1.12, 1.12, 4.2, 6.2, 7.6], "r²SCAN+rVV10": [1.43, 1.43, 0.9, 3.4, 5.2], "optB88-vdW": [1.06, 1.06, 4.8, 6.7, 8.0], "RPBE": [-0.53, 0.0, 13.0, 13.1, 13.1], "log10_prefactor": 16.0}, {"step": "RuCp2* + O* → Ru(cyclo[CCHCHCHCH])(Cp)* + OH*", "rev-vdW-DF2": [-1.73, 0.83, 4.5, 5.9, 6.9], "r²SCAN+rVV10": [-1.76, 0.93, 3.4, 5.0, 6.1], "optB88-vdW": [-1.68, 0.83, 4.5, 5.9, 6.9], "RPBE": [-1.06, 0.81, 4.8, 6.1, 7.1], "bonds_at_the_saddle": "C–H 1.68 Å, H–O 1.97 Å", "log10_prefactor": 13.2}], "O2*": [{"step": "O2* → 2 O*", "note": "Its lowest proposed path had no saddle. Any further barrier is the height of a pose on that path over the lowest one.", "rev-vdW-DF2": [-5.12, 0.0, 13.0, 13.1, 13.1], "r²SCAN+rVV10": [-5.59, 0.0, 13.0, 13.1, 13.1], "optB88-vdW": [-5.11, 0.0, 13.0, 13.1, 13.1], "RPBE": [-4.73, 0.0, 13.0, 13.1, 13.1], "log10_prefactor": 13.1}, {"step": "O2* → O2(g)", "rev-vdW-DF2": [1.0, 1.0, 5.8, 7.5, 8.7], "r²SCAN+rVV10": [0.82, 0.82, 7.7, 9.1, 10.1], "optB88-vdW": [1.02, 1.02, 5.5, 7.3, 8.5], "RPBE": [0.36, 0.36, 12.6, 13.1, 13.1], "log10_prefactor": 16.3}], "CH3OH*": [{"step": "CH3OH* → CH3OH(g)", "rev-vdW-DF2": [0.76, 0.76, 8.6, 9.8, 10.7], "r²SCAN+rVV10": [0.92, 0.92, 6.9, 8.5, 9.5], "optB88-vdW": [0.78, 0.78, 8.4, 9.6, 10.5], "RPBE": [0.12, 0.12, 13.0, 13.1, 13.1], "log10_prefactor": 16.5}, {"step": "CH3OH* → CH3O* + H*", "rev-vdW-DF2": [-0.69, 0.74, 7.1, 8.1, 8.8], "r²SCAN+rVV10": [-0.77, 0.8, 6.4, 7.5, 8.3], "optB88-vdW": [-0.65, 0.78, 6.6, 7.7, 8.5], "RPBE": [-0.46, 0.84, 6.0, 7.2, 8.0], "bonds_at_the_saddle": "O–H 1.43 Å", "log10_prefactor": 14.6}, {"step": "CH3OH* → CH2OH* + H*", "rev-vdW-DF2": [-0.25, 0.66, 6.6, 7.5, 8.2], "r²SCAN+rVV10": [-0.35, 0.64, 6.7, 7.6, 8.3], "optB88-vdW": [-0.1, 0.77, 5.3, 6.5, 7.3], "RPBE": [0.07, 0.88, 4.2, 5.5, 6.5], "bonds_at_the_saddle": "C–H 1.50 Å", "log10_prefactor": 13.3}], "(Cp)*": [{"step": "(Cp)* → cyclo[CCHCHCHCH]* + H*", "rev-vdW-DF2": [0.32, 0.89, 5.0, 6.4, 7.5], "r²SCAN+rVV10": [0.28, 0.9, 4.9, 6.4, 7.4], "optB88-vdW": [0.4, 0.95, 4.3, 5.9, 7.0], "RPBE": [0.4, 0.95, 4.3, 5.9, 7.0], "bonds_at_the_saddle": "C–H 1.68 Å", "log10_prefactor": 14.2}, {"step": "(Cp)* → CHCHCHCHCH*", "rev-vdW-DF2": [-0.11, 0.89, 3.7, 5.2, 6.3], "r²SCAN+rVV10": [-0.25, 0.92, 3.3, 4.9, 6.1], "optB88-vdW": [0.02, 0.95, 3.0, 4.7, 5.9], "RPBE": [0.03, 0.96, 3.0, 4.6, 5.8], "bonds_at_the_saddle": "C–C 1.97 Å", "log10_prefactor": 13.0}, {"step": "(Cp)* + O* → cyclo[CCHCHCHCH]* + OH*", "rev-vdW-DF2": [1.05, 1.76, -4.4, -1.4, 0.8], "r²SCAN+rVV10": [1.09, 1.85, -5.4, -2.2, 0.1], "optB88-vdW": [1.09, 1.83, -5.1, -2.0, 0.3], "RPBE": [1.06, 1.82, -5.1, -1.9, 0.3], "bonds_at_the_saddle": "C–H 1.55 Å, H–O 1.18 Å", "log10_prefactor": 14.1}]}, "the_precursor_alone": {"about": "One dose and purge of the precursor on the clean face at 400 °C, in rev-vdW-DF2's simulation.", "gases_given_off_less_taken_up_per_nm2": {"H2(g)": 3.9, "RuCp2(g)": -2.0}, "left_on_each_nm2": {"CCHCHCHC*": 3.9}, "one_of_its_routes": "RuCp2(g) → Ru(s) + 2 CCHCHCHC* + 2 H2(g)", "steps": [{"step": "RuCp2(g) → RuCp2*", "values": "as above"}, {"step": "RuCp2* → Ru(cyclo[CCHCHCHCH])(Cp)* + H*", "values": "as above"}, {"step": "Ru(cyclo[CCHCHCHCH])(Cp)* → Ru(Cp)* + cyclo[CCHCHCHCH]*", "values": "as above"}, {"step": "Ru(Cp)* → Ru(cyclo[CCHCHCHCH])* + H*", "values": "as above"}, {"step": "Ru(cyclo[CCHCHCHCH])* → Ru* + cyclo[CCHCHCHCH]*", "values": "as above"}, {"step": "cyclo[CCHCHCHCH]* → CHCHCHCHC*", "times": "2", "values": "as above"}, {"step": "CHCHCHCHC* → CCHCHCHC* + H*", "times": "2", "values": "as above"}, {"step": "2 H* → H2*, with no saddle by assumption", "times": "2", "values": "as above"}, {"step": "H2* → H2(g)", "times": "2", "values": "as above"}, {"step": "Ru* → Ru(s)", "values": "as above"}]}, "by_thermodynamics": {"about": "Each reactant's most favourable overall reaction by itself or with the film, whatever its rate, among the calculated solids and this network's gases, by rev-vdW-DF2's free energy at 300 °C.", "RuCp2": {"reaction": "RuCp2(g) → Ru(s) + 15/2 C(s) + 5/2 CH4(g)", "electronic energy, and free energy at 200, 300 and 400 °C with each gas at 1 bar, in eV": {"rev-vdW-DF2": [-4.56, -5.42, -5.58, -5.74], "r²SCAN+rVV10": [-4.64, -5.5, -5.66, -5.82], "optB88-vdW": [-4.73, -5.59, -5.76, -5.91], "RPBE": [-3.37, -4.23, -4.39, -4.54]}, "agreement": "The functionals agree on the sign at 300 °C, where they differ by up to 1.37 eV, or 26% of its mean size."}, "O2": {"reaction": "Ru(s) + O2(g) → RuO2(s)", "electronic energy, and free energy at 200, 300 and 400 °C with each gas at 1 bar, in eV": {"rev-vdW-DF2": [-3.52, -2.56, -2.37, -2.18], "r²SCAN+rVV10": [-3.73, -2.77, -2.58, -2.4], "optB88-vdW": [-3.79, -2.83, -2.64, -2.45], "RPBE": [-2.5, -1.54, -1.35, -1.16]}, "agreement": "The functionals agree on the sign at 300 °C, where they differ by up to 1.29 eV, or 58% of its mean size."}, "CH3OH": {"reaction": "CH3OH(g) → 1/4 CO2(g) + 3/4 CH4(g) + 1/2 H2O(g)", "electronic energy, and free energy at 200, 300 and 400 °C with each gas at 1 bar, in eV": {"rev-vdW-DF2": [-0.68, -0.99, -1.04, -1.09], "r²SCAN+rVV10": [-0.7, -1.01, -1.06, -1.11], "optB88-vdW": [-0.68, -0.99, -1.04, -1.1], "RPBE": [-0.78, -1.09, -1.15, -1.2]}, "agreement": "The functionals agree on the sign at 300 °C, where they differ by up to 0.11 eV, or 10% of its mean size."}}, "decomposition_in_the_gas": {"method": "Single points in Gaussian bases in our DFT code, on PBE0-D3(BJ) structures, for the single steps that a search with the learned potential OrbMol-v2 found likeliest. Saddles have transition-state theory's rates, and bonds that break without one a ceiling, from rejoining at every collision. The rates are for 10 Pa of the vapour in 100 Pa of N2, and are forward ones alone, so less is lost where the products rejoin. Surfaces, chains and routes of several steps aren't counted, and can be far faster. Against 5 measured rates of silanes' and aluminium alkyls' eliminations at high pressure, the rates were off by a mean factor of 18.1 in ωB97M-V, 19.8 in PBE0-D3(BJ) and 86.0 in r²SCAN-D4. As free-energy barriers, in ωB97M-V, 8 differences between them of over 0.2 eV (0.68 on average) were 29% off, and 100% had the right sign. So ωB97M-V missed our pass mark (tenfold, with differences under 50% off and 85% right in sign). No transition metal's rate was checked, nor the slowing at low pressure. These rates aren't in the simulation.", "RuCp2": {"fastest_at_400_°C": "RuCp2 → Ru(cyclo[CCHCHCHCH])Cp + H", "log10 of a ceiling on the calculated channels' forward rate per second at 200, 300 and 400 °C": {"ωB97M-V": [-35.8, -26.4, -19.7], "PBE0-D3(BJ)": [-33.4, -24.4, -18.0], "r²SCAN-D4": [-32.1, -23.3, -17.1], "ωB97M(2)": [-35.1, -25.8, -19.2], "CCSD(T)": [-34.8, -25.5, -19.0]}}, "O2": {"fastest_at_400_°C": "O2 → 2 O", "log10 of a ceiling on the calculated channels' forward rate per second at 200, 300 and 400 °C": {"ωB97M-V": [-48.3, -38.7, -32.0], "PBE0-D3(BJ)": [-49.1, -39.4, -32.5], "r²SCAN-D4": [-51.4, -41.2, -34.1], "ωB97M(2)": [-47.9, -38.4, -31.7], "CCSD(T)": [-45.8, -36.6, -30.2]}}, "CH3OH": {"fastest_at_400_°C": "CH3OH → CH3 + OH", "log10 of a ceiling on the calculated channels' forward rate per second at 200, 300 and 400 °C": {"ωB97M-V": [-27.2, -20.1, -15.0], "PBE0-D3(BJ)": [-26.3, -19.3, -14.4], "r²SCAN-D4": [-24.5, -17.9, -13.2], "ωB97M(2)": [-27.5, -20.3, -15.2], "CCSD(T)": [-26.8, -19.7, -14.8]}}}}, "simulated_growth": {"about": "Simulated every 25 °C. Growth is the metal's atoms a nm² in the last cycle, and counts from 0.15. It's unlimited, as in chemical vapour deposition, if it's over 30 or if a dose of the precursor by itself still deposits over a quarter as much after 200 to 1,900 s of it, on the shared steps, which lack any traps or routes that this cycle's add. That deposit may then still be changing, by tenfold or more. What one reactant deposits otherwise is named at about that share, and etching is a net loss of the metal. Such rates assume an endless supply of gas. Self-limited growth needn't be saturated, since the cycle may clear the residues that stop a reactant by itself. A window is where growth is self-limited, the metal's share of the deposit is within 9 at.% of the film's, the precursor doesn't go on depositing with its residues, and no foreign solid is named. One is named only if it's favoured at the end of every dose (in unlimited growth, of the precursor's), among the elements and the incomplete set of compounds, nearly all binary, that were calculated. The face also has to hold over one atom a nm² of each of its foreign elements, even if only in whole ligands, so a solid may be favoured within a window too. Of several, the one that gains most for each of its atoms is named, though another may be more stable. Where the cycles swing, and no solid passes that test in all of them, one that passes it in over half of them is named. All four functionals put every checked deposition from a halide, a carbonyl or RuO4 too far uphill, by about half of its enthalpy's mean size, so a lack of growth, or etching, may be false even where they agree.", "doubt": "The precursor's carbon has no sink in the model's main runs, so any that stays shuts the face, and limits the growth by assumption. A lack of deposition by the precursor alone, or a window's upper end, is therefore no sign that it's stable. In the other limit, if its carbon can also become graphite with no barrier, which may be too easy, the precursor alone first goes on depositing at 375 °C in rev-vdW-DF2. Only bare C atoms and chains become graphite, so any other fragments can jam the face, and delay that by over 100 K. RuO2 leaves as fast as its vapour pressure in the model allows at 500 °C in RPBE. That rate is an upper bound, and the pressure can be several powers of ten off, so any etching, onset or end of growth there is unsure. At 225 °C in optB88-vdW the cycles don't settle, but swing, and their mean is given. Such swings need the model's uniform layer, and may not be real. Up to 400 °C the film is etched as RuO4 in only some functionals (325 to 400 °C in RPBE), so that may be their error. Whether rev-vdW-DF2 has a window rests on which adsorbates are assumed to crowd each other.", "rev-vdW-DF2": {"°C": [100, 150, 200, 250, 300, 350, 400], "Ru in a cycle": [0, 0, 0, 1.9, 1.8, 1.3, 1.1], "Ru from the precursor alone, with no sink for its carbon": [0, 0, 0, 0, 0, 0, 0], "Ru from the precursor alone, if its residues can form solids, and its carbon graphite, with no barrier": [0, 0, 0, 0, 0, 0, 2.0], "C left in broken ligands by its first dose": [9.9, 20, 20, 20, 20, 20, 20], "at_200_°C_where_the_cycles_give_no_growth": {"left_on_each_nm2": {"O*": 16, "CCHCHC*": 2.9, "RuO(Cp)*": 0.45, "CHCCHC*": 0.44}, "most_limiting_step": "None was confirmed. Making CCHC* → CHC* + C* ten times faster both ways raises the growth a few cycles later from 9.9e-07 to 6.5e-05, the most of 43 tried that pile up no residue, but that gain fades. Over the last 20 of 200 more cycles the mean growth is 4.4e-07 with that haste, and 1.1e-06 without. No other step was followed so long."}}, "r²SCAN+rVV10": {"°C": [100, 150, 200, 250, 300, 350, 400], "Ru in a cycle": [0, 0, 0, 2.0, 1.9, 1.7, 1.0], "Ru from the precursor alone, with no sink for its carbon": [0.0052, 0, 0, 0, 0, 0, 0], "Ru from the precursor alone, if its residues can form solids, and its carbon graphite, with no barrier": [0.0052, 0, 0, 0, 0, 0, 0.84], "C left in broken ligands by its first dose": [9.8, 19, 20, 20, 20, 20, 20], "at_225_°C_where_the_cycles_give_no_growth": {"left_on_each_nm2": {"O*": 16, "CCHCHC*": 2.3, "CHCCHC*": 1.1, "CCHC*": 0.5}, "most_limiting_step": "None was confirmed. Making CCHC* → CHC* + C* ten times faster both ways raises the growth a few cycles later from 1.1e-06 to 2e-05, the most of 56 tried that pile up no residue, but that gain fades. Over the last 20 of 200 more cycles the mean growth is 1.3e-06 with that haste, and 1.4e-06 without. No other step was followed so long."}}, "optB88-vdW": {"°C": [100, 150, 200, 250, 300, 350, 400], "Ru in a cycle": [0, 0, 0, 2.0, 1.8, 1.4, 1.2], "Ru from the precursor alone, with no sink for its carbon": [0.016, 0, 0, 0, 0, 0, 0], "Ru from the precursor alone, if its residues can form solids, and its carbon graphite, with no barrier": [0.016, 0, 0, 0, 0, 0.18, 2.0], "where_the_layer_swings_from_cycle_to_cycle_so_that_the_last_ones'_mean_is_given": "225 °C", "C left in broken ligands by its first dose": [9.4, 15, 20, 20, 20, 20, 20], "at_200_°C_where_the_cycles_give_no_growth": {"left_on_each_nm2": {"O*": 16, "CCHCHC*": 2.3, "CCHC*": 1.4, "RuO(Cp)*": 0.39}, "most_limiting_step": "None was confirmed. Making CCHC* → CHC* + C* ten times faster both ways raises the growth a few cycles later from 6.8e-08 to 1.2e-05, the most of 61 tried that pile up no residue, but that gain fades. Over the last 20 of 200 more cycles the mean growth is 1.1e-07 with that haste, and 6.8e-08 without. No other step was followed so long."}}, "RPBE": {"outcomes": {"50 to 300 °C": "no growth of Ru, with solid RuO2 favoured", "325 to 650 °C": "etching"}, "°C": [100, 150, 200, 250, 300, 350, 400], "Ru in a cycle": [0, 0, 0, 0, -0.024, -1.0, -1.1], "Ru from the precursor alone, with no sink for its carbon": [0, 0, 0, 0, 0, 0, 0], "Ru from the precursor alone, if its residues can form solids, and its carbon graphite, with no barrier": [0, 0, 0, 0, 0, 0, 0], "C left in broken ligands by its first dose": [0, 0, 0, 0, 0, 0, 0.011], "at_300_°C_where_the_cycles_give_no_growth": {"left_on_each_nm2": {"O*": 14}}}, "rev-vdW-DF2, if every adsorbate crowds every other": {"50 to 175 °C": "no growth of Ru, with solid RuO2 favoured", "200 to 450 °C": "no growth of Ru, with solid C favoured", "475 to 550 °C": "self-limited growth, with solid C favoured", "575 to 650 °C": "etching"}}, "one_simulated_cycle": {"about": "Cycle 3 of rev-vdW-DF2's simulation at 325 °C, on each nm². Only the largest amounts are given.", "doses": [{"dose": "RuCp2", "gases_given_off_less_taken_up": {"H2(g)": 3.6, "RuCp2(g)": -1.6}, "left_after_its_purge": {"O*": 3.9, "CCHCCHC*": 2.0, "CCHCHC*": 1.2, "CCHCHCHC*": 0.74, "CCHC*": 0.093}}, {"dose": "O2", "gases_given_off_less_taken_up": {"O2(g)": -25, "CO2(g)": 19, "H2(g)": 4.1, "H2O(g)": 0.32}, "left_after_its_purge": {"O*": 16}}, {"dose": "CH3OH", "gases_given_off_less_taken_up": {"H2(g)": 640, "CH3OH(g)": -320, "CO(g)": 300, "CO2(g)": 15, "H2O(g)": 0.058, "HCHO(g)": 0.025}, "left_after_its_purge": {"O*": 3.9, "C*": 2.9}}]}, "simulated_window_up_to_400_°C": {"rev-vdW-DF2": "225 to 400 °C", "r²SCAN+rVV10": "250 to 400 °C", "optB88-vdW": "250 to 400 °C", "RPBE": "none", "agreement": "The functionals disagree on whether there is one.", "rev-vdW-DF2, if every adsorbate crowds every other": "none", "what the precursor's own deposition leaves of each window if its carbon can also become graphite with no barrier": {"rev-vdW-DF2": "225 to 350 °C", "r²SCAN+rVV10": "250 to 375 °C", "optB88-vdW": "250 to 350 °C"}, "caveat": "Within rev-vdW-DF2's window, a long dose of the precursor by itself favours solid C. It might go on decomposing on that solid, which the model can't show, so a real window may end far lower.", "solids_within_a_cycle": "At 325 °C rev-vdW-DF2 favours solid C after RuCp2, by 0.85 eV an atom; and RuO2 after O2, by 0.66 eV an atom; and C after CH3OH, by 0.33 eV an atom. The model keeps such atoms on top, for another dose to remove, so a real film may be less pure, or that solid.", "self-limited growth, without the window's other conditions": {"rev-vdW-DF2": "225 to 400 °C", "r²SCAN+rVV10": "250 to 400 °C", "optB88-vdW": "225 to 400 °C", "RPBE": "none"}}}